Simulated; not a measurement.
{"formula": "NbMnNiPt", "space_group": "Pmmm", "property": "magnetic ground state among collinear orders", "method": {"name": "r²SCAN", "program": "dft", "known_error": "On metals of V to Ni other than oxides and halides in our tests, it told rightly whether a magnet has a net moment or is an antiferromagnet in 82 of 96, made strong magnets' net moments 14% too large on average, and gave moments to 13 of 22 that have no magnetic order. Its competing phases and elements may have used any of our builds. Put on one zero, their energies agreed within 0.13 meV per atom in nine of ten, but about one magnetic run in fifty ended in another state."}, "notes": ["The moments are spins alone, and a site's is that within a sphere whose radius is about 0.4 of its atom's shortest bond.", "The values with spin–orbit coupling rest on a further run, with no atom moved and the spins started along c. All the others leave it out.", "Moments that are too large can reverse the polarisation's sign, as they do in iron.", "In our tests r²SCAN made most magnetic metals' net moments too large, a few by over half. A weak moment can be several times too large, and even a large one may not be real."], "caution": "Some of these results are doubtful; see the notes after them.", "structure": {"cell": {"a": 3.71, "b": 3.846, "c": 3.913}, "sites": [["Nb", "1a", 0, 0, 0], ["Mn", "1f", 0.5, 0.5, 0], ["Ni", "1d", 0.5, 0, 0.5], ["Pt", "1g", 0, 0.5, 0.5]], "relaxed_in": "r²SCAN", "starting_structure": "a calculated one from the Alexandria database"}, "values": {"magnetic_order": "ferrimagnetic", "kind_of_order_is_decided_in_this_method": true, "net_moment_μB_per_formula_unit": 1.89, "magnetisation_T": 0.4, "site_moments_μB": {"Nb": -0.79, "Mn": 3.06}, "spin_polarisation_at_fermi_level_percent": -88, "with_spin_orbit": {"sizes_of_spin_moments_μB": {"Nb": 0.78, "Mn": 3.04}, "net_spin_moment_μB_per_formula_unit": 1.91}, "without_it_on_the_same_k_points": {"sizes_of_spin_moments_μB": {"Nb": 0.79, "Mn": 3.06}, "net_spin_moment_μB_per_formula_unit": 1.9}, "list_of_orders": [{"order": "parallel spins on Mn with Nb opposed", "energy_meV_per_magnetic_atom": 0}, {"order": "spins opposed in none of the Mn–Mn pairs at 3.71 Å, none at 3.85 Å and half at 3.91 Å", "energy_meV_per_magnetic_atom": 110}, {"order": "spins opposed in none of the Mn–Mn pairs at 3.71 Å, none at 3.85 Å and all at 3.91 Å", "energy_meV_per_magnetic_atom": 174}, {"order": "spins opposed in all of the Mn–Mn pairs at 3.71 Å, all at 3.85 Å and none at 3.91 Å", "energy_meV_per_magnetic_atom": 280}]}, "ground_state": {"method": "r²SCAN", "program": "dft", "energy_above_hull_meV_per_atom": 95}, "notes_on_the_results": {"notes": ["By their coarse meshes of k-points, the list's energies can be several meV off.", "The polarisation is averaged over about 0.1 eV, and is negative since it favours the minority spin.", "This is the lowest state found from ten collinear starts. The list's distances and energies, per Mn, are from rougher runs with fewer k-points, on the structure relaxed from parallel spins. With the two compared states relaxed and with the full k-points, the best other state of short period whose large spins aren't parallel (spins opposed in none of the pairs at 3.71 Å, none at 3.85 Å and all at 3.91 Å) lies 175 meV per Mn higher. An order that turns over less often, as with two layers up and two down, or unevenly, as with one spin in four, lies closer to parallel spins, at +110 meV per Mn in the rougher runs, but isn't counted as the best other state. The list leaves out further states, from +333 up."]}}